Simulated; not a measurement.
{"material": "RhIn on Si(001)", "family": "metallic compounds on silicon and germanium", "design": {"semiconductor": "Si", "face": "(001)", "contact": "RhIn"}, "name": "RhIn on Si(001)", "semiconductor": "Si", "semiconductor_face": "(001)", "contact": "RhIn", "contact_structure": "relaxed from COD 1539275", "contact_space_group": "Pm-3m", "spin": "none, so any magnetic order is left out", "terminating_element": null, "segregated_element": null, "method": "Periodic cells of alternating semiconductor and contact, each with two interfaces and its own orientation of the contact, which takes the strain. The learned potential PET-MAD chose each cell's endings and arrangement. Our DFT code then relaxed all but the semiconductor's middle in r²SCAN (PAW, 480 eV). A barrier joins r²SCAN's Fermi level to the bulk's HSE06 band edges through the electrostatic potential in that middle, with spin–orbit coupling in the valence edge. It and the interface energy are means of the cell's two interfaces. The interface energy is against the bulk semiconductor and the strained contact, whose strain energy is the learned potential's, at the chemical potentials given, which are in the middle of any range that is left free, and against the pure element for any added atoms. That with no reservoir has each cell at the potentials that favour it least, of those that the two crystals allow. A relaxation has settled once its forces are under 0.12 eV/Å and the next step promises under 0.03 eV, or once they are under 0.35 eV/Å and two steps have gained under 0.03 eV.", "check_against_measurements": {"summary": "This method failed its comparison with measurements on such contacts. Against published barriers of 12 compound contacts on Si and Ge, half of them sputtered nitrides and most with one reading, it was 0.30 eV off (root mean square). The difference between two contacts was 0.36 eV off, which is worse than the 0.26 eV of predicting none, and had the right sign in only 7 of 18 pairs that differ by 0.2 eV or more. Three of the nitrides, including the worst miss, had an amorphous layer at the interface, which the calculation lacks, but it fails without them too. SiGe and interface energies are unchecked. So these values are this method's, and aren't known to be a real contact's.", "properties": {}}, "notes": ["every interface is clean and at 0 K; the search lets the outer 3 to 4 Å of each crystal mix, which for a reactive metal can take up most or all of the contact, as that may be only 11 Å thick", "the search is short and can miss the lowest arrangement, and the barriers have no image lowering or band bending", "the k-mesh is shifted to leave out the zone's centre, so states at a band's very edge aren't sampled; a negative barrier means that the Fermi level lies in the band, and its size is rough", "VASP supplied the band edges' small steps from the k-mesh to the true extrema, and the spin–orbit shift"], "caution": "Some of these results are doubtful; see the notes after them.", "electron_barrier_eV": 0.69, "hole_barrier_eV": 0.43, "hse06_band_gap_eV": 1.12, "interface_energy_J_per_m2": -0.14, "interface_energy_with_no_reservoir_J_per_m2": 0.38, "values_are": "means over the cells", "cells_without_a_result": 0, "barrier_standard_error_eV": 0.08, "barrier_standard_error_is": "from the 0.14 eV by which such a contact's cells usually scatter", "chemical_potentials_against_the_elements_eV": {"Si": 0.0, "Rh": -0.52, "In": -0.52}, "cells": [{"contact_face": "(100)", "contact_strains_percent": [-5.1, -5.1], "area_angstrom2": 74.0, "formula": "In32Rh43Si84", "electron_barrier_eV": 0.72, "hole_barrier_eV": 0.4, "interface_energy_J_per_m2": -0.33, "rough_electron_barriers_at_the_semiconductors_upper_and_lower_faces_from_the_field_in_its_middle_eV": [0.56, 0.89], "depth_of_the_deepest_atom_whose_bonding_differs_from_the_bulks_angstrom": 4.2, "k_mesh": [4, 4, 1], "largest_force_eV_per_angstrom": 0.04, "relaxation_settled": true, "thickest_mixed_layer_angstrom": 2.7, "contact_atoms": 75, "contact_atoms_over_3.6_angstrom_from_the_semiconductors": 41, "structure_from_the_learned_potential": {"lattice_angstrom": [[3.846, 7.693, 0.0], [-7.693, 3.846, 0.0], [0.668, 2.84, 38.378]], "species": ["In", "In", "In", "In", "In", "In", "In", "In", "Rh", "Rh", "Rh", "Rh", "Rh", "Rh", "Si", "Si", "Si", "Si", "Si", "Si", "Rh", "Si", "Rh", "Si", "Rh", "Si", "Si", "Si", "Si", "Si", "Si", "Si", "Si", "Si", "Si", "Si", "Si", "Si", "Si", "Si", "Si", "Si", "Si", "Si", "Si", "Si", "Si", "Si", "Si", "Si", "Si", "Si", "Si", "Si", "Si", "Si", "Si", "Si", "Si", "Si", "Si", "Si", "Si", "Si", "Si", "Si", "Si", "Si", "Si", "Si", "Si", "Si", "Si", "Si", "Si", "Si", "Si", "Si", "Si", "Si", "Si", "Si", "Si", "Si", "Si", "Si", "Si", "Si", "Si", "Si", "Si", "Si", "Rh", "Si", "Si", "Si", "Si", "Rh", "Si", "Rh", "Rh", "Rh", "Rh", "Si", "Si", "Si", "Rh", "Si", "Rh", "Rh", "Rh", "In", "In", "In", "In", "In", "In", "In", "In", "Rh", "Rh", "Rh", "Rh", "Rh", "Rh", "Rh", "Rh", "In", "In", "In", "In", "In", "In", "In", "In", "Rh", "Rh", "Rh", "Rh", "Rh", "Rh", "Rh", "Rh", "In", "In", "In", "In", "In", "In", "In", "In", "Rh", "Rh", "Rh", "Rh", "Rh", "Rh", "Rh", "Rh"], "cartesian_positions_angstrom": [[0.034, 3.304, -14.566], [1.87, 7.207, -14.546], [-4.843, 8.052, -14.526], [-6.738, 4.288, -14.513], [-1.884, 9.052, -14.52], [-2.884, 2.37, -14.397], [-0.928, 6.228, -14.391], [-3.865, 5.186, -14.293], [-3.924, 10.012, -12.965], [-1.57, 4.211, -12.61], [-2.895, 7.152, -12.583], [1.002, 5.459, -12.457], [-4.049, 3.302, -11.795], [0.012, 8.029, -11.697], [-6.369, 3.828, -11.648], [0.425, 3.427, -11.56], [-2.031, 2.152, -11.539], [2.327, 7.444, -11.524], [-2.056, 9.114, -11.477], [-4.747, 8.201, -11.416], [-5.229, 5.892, -11.286], [-2.974, 5.359, -10.981], [-0.104, 1.5, -10.41], [0.151, 6.115, -10.267], [-3.846, 10.016, -10.235], [-0.063, 9.564, -9.859], [-5.92, 5.784, -8.994], [-1.82, 5.739, -8.97], [2.004, 5.825, -8.803], [-1.794, 1.893, -8.785], [-2.098, 9.612, -8.713], [-5.79, 7.676, -7.553], [-1.871, 3.867, -7.522], [-5.747, 3.917, -7.508], [-1.963, 7.624, -7.502], [1.923, 7.693, -7.403], [-0.035, 7.684, -6.111], [-3.813, 3.863, -6.147], [-3.885, 7.669, -6.144], [-7.661, 3.862, -6.11], [0.021, 3.846, -6.13], [0.0, 9.616, -4.76], [-3.846, 5.77, -4.76], [-3.846, 9.616, -4.76], [0.0, 1.923, -4.76], [0.0, 5.77, -4.76], [1.923, 5.77, -3.4], [-1.923, 1.923, -3.4], [-1.923, 5.77, -3.4], [-1.923, 9.616, -3.4], [-5.77, 5.77, -3.4], [1.923, 7.693, -2.04], [-1.923, 3.846, -2.04], [-1.923, 7.693, -2.04], [-5.77, 3.846, -2.04], [-5.77, 7.693, -2.04], [-3.846, 7.693, -0.68], [-7.693, 3.846, -0.68], [0.0, 3.846, -0.68], [0.0, 7.693, -0.68], [-3.846, 3.846, -0.68], [-3.846, 9.616, 0.68], [0.0, 1.923, 0.68], [0.0, 5.77, 0.68], [0.0, 9.616, 0.68], [-3.846, 5.77, 0.68], [-1.923, 5.77, 2.04], [-1.923, 9.616, 2.04], [-5.77, 5.77, 2.04], [1.923, 5.77, 2.04], [-1.923, 1.923, 2.04], [-1.923, 7.693, 3.4], [-5.77, 3.846, 3.4], [-5.77, 7.693, 3.4], [1.923, 7.693, 3.4], [-1.923, 3.846, 3.4], [0.0, 3.846, 4.76], [0.0, 7.693, 4.76], [-3.846, 3.846, 4.76], [-3.846, 7.693, 4.76], [-3.846, 11.539, 4.76], [-0.136, 5.761, 6.121], [-0.012, 9.629, 6.125], [-3.792, 5.742, 6.159], [-3.93, 9.624, 6.085], [0.138, 1.938, 6.098], [1.815, 5.54, 7.361], [-1.854, 1.738, 7.225], [-5.686, 5.821, 7.531], [-1.94, 5.69, 7.661], [1.968, 7.547, 8.585], [-1.168, 9.755, 8.19], [-3.646, 9.865, 8.41], [-2.473, 7.795, 8.538], [-5.467, 7.702, 9.004], [-5.971, 4.072, 9.056], [-2.02, 2.282, 9.462], [-0.28, 0.611, 10.136], [0.14, 6.268, 9.763], [-1.424, 4.531, 9.704], [-5.542, 5.648, 10.842], [-4.068, 3.181, 10.178], [-3.665, 7.887, 10.558], [-3.205, 5.505, 10.761], [2.908, 6.217, 10.917], [-0.23, 2.728, 11.101], [1.164, 4.597, 10.989], [-1.3, 8.721, 10.532], [0.958, 8.148, 10.865], [-2.553, 10.346, 11.633], [-1.284, 6.641, 11.696], [-6.035, 7.1, 13.372], [-5.101, 4.298, 13.306], [-1.285, 2.296, 13.461], [0.717, 6.103, 13.419], [-2.228, 5.117, 13.601], [-3.174, 8.092, 13.35], [-0.287, 9.041, 13.279], [-4.166, 11.019, 13.607], [-4.185, 6.166, 15.171], [-3.225, 3.224, 15.136], [-0.252, 4.195, 15.246], [-7.007, 5.241, 15.213], [-2.161, 9.981, 15.12], [-1.238, 7.144, 15.118], [1.59, 8.08, 15.178], [-5.108, 8.993, 15.19], [-3.163, 8.076, 16.906], [-2.223, 5.191, 16.902], [0.663, 6.153, 16.926], [-6.054, 7.111, 16.989], [-5.104, 4.219, 16.917], [-0.307, 9.03, 16.949], [-1.27, 2.299, 16.945], [-4.132, 10.95, 16.906], [-4.126, 6.139, 18.669], [-3.188, 3.272, 18.676], [-0.304, 4.236, 18.682], [-7.025, 5.164, 18.674], [-2.224, 9.995, 18.674], [-1.26, 7.105, 18.664], [1.633, 8.059, 18.673], [-5.091, 9.042, 18.684], [-3.172, 8.064, 20.413], [-2.22, 5.204, 20.422], [0.661, 6.151, 20.418], [-6.059, 7.1, 20.41], [-5.109, 4.222, 20.43], [-0.306, 9.032, 20.415], [-1.254, 2.301, 20.392], [-4.131, 10.943, 20.436], [-4.107, 6.159, 22.213], [-3.178, 3.278, 22.166], [-0.322, 4.232, 22.16], [-7.026, 5.18, 22.167], [-2.21, 9.933, 22.212], [-1.273, 7.132, 22.213], [1.618, 8.085, 22.129], [-5.08, 8.992, 22.206]]}, "structure_relaxed_in_r2scan": {"lattice_angstrom": [[3.846, 7.693, 0.0], [-7.693, 3.846, 0.0], [0.68, 2.803, 38.291]], "species": ["In", "In", "In", "In", "In", "In", "In", "In", "Rh", "Rh", "Rh", "Rh", "Rh", "Rh", "Si", "Si", "Si", "Si", "Si", "Si", "Rh", "Si", "Rh", "Si", "Rh", "Si", "Si", "Si", "Si", "Si", "Si", "Si", "Si", "Si", "Si", "Si", "Si", "Si", "Si", "Si", "Si", "Si", "Si", "Si", "Si", "Si", "Si", "Si", "Si", "Si", "Si", "Si", "Si", "Si", "Si", "Si", "Si", "Si", "Si", "Si", "Si", "Si", "Si", "Si", "Si", "Si", "Si", "Si", "Si", "Si", "Si", "Si", "Si", "Si", "Si", "Si", "Si", "Si", "Si", "Si", "Si", "Si", "Si", "Si", "Si", "Si", "Si", "Si", "Si", "Si", "Si", "Si", "Rh", "Si", "Si", "Si", "Si", "Rh", "Si", "Rh", "Rh", "Rh", "Rh", "Si", "Si", "Si", "Rh", "Si", "Rh", "Rh", "Rh", "In", "In", "In", "In", "In", "In", "In", "In", "Rh", "Rh", "Rh", "Rh", "Rh", "Rh", "Rh", "Rh", "In", "In", "In", "In", "In", "In", "In", "In", "Rh", "Rh", "Rh", "Rh", "Rh", "Rh", "Rh", "Rh", "In", "In", "In", "In", "In", "In", "In", "In", "Rh", "Rh", "Rh", "Rh", "Rh", "Rh", "Rh", "Rh"], "cartesian_positions_angstrom": [[0.022, 3.338, -14.493], [1.842, 7.246, -14.448], [-4.844, 8.045, -14.455], [-6.737, 4.304, -14.456], [-1.883, 9.068, -14.434], [-2.917, 2.397, -14.31], [-0.953, 6.266, -14.328], [-3.876, 5.215, -14.25], [-3.926, 10.022, -12.957], [-1.57, 4.273, -12.546], [-2.896, 7.139, -12.516], [1.026, 5.448, -12.452], [-4.053, 3.28, -11.782], [0.072, 8.051, -11.752], [-6.382, 3.813, -11.623], [0.405, 3.455, -11.486], [-2.005, 2.187, -11.479], [2.359, 7.464, -11.485], [-2.021, 9.095, -11.417], [-4.755, 8.189, -11.403], [-5.23, 5.876, -11.302], [-3.01, 5.326, -10.932], [-0.081, 1.516, -10.392], [0.145, 6.136, -10.256], [-3.84, 9.983, -10.225], [-0.042, 9.538, -9.856], [-5.925, 5.808, -8.963], [-1.813, 5.733, -8.953], [1.988, 5.823, -8.808], [-1.77, 1.9, -8.764], [-2.08, 9.585, -8.712], [-5.79, 7.697, -7.542], [-1.874, 3.864, -7.507], [-5.743, 3.912, -7.52], [-1.969, 7.618, -7.486], [1.909, 7.683, -7.404], [-0.039, 7.686, -6.108], [-3.819, 3.857, -6.142], [-3.887, 7.67, -6.132], [-7.662, 3.863, -6.115], [0.019, 3.845, -6.12], [0.0, 9.616, -4.76], [-3.846, 5.77, -4.76], [-3.846, 9.616, -4.76], [0.0, 1.923, -4.76], [0.0, 5.77, -4.76], [1.923, 5.77, -3.4], [-1.923, 1.923, -3.4], [-1.923, 5.77, -3.4], [-1.923, 9.616, -3.4], [-5.77, 5.77, -3.4], [1.923, 7.693, -2.04], [-1.923, 3.846, -2.04], [-1.923, 7.693, -2.04], [-5.77, 3.846, -2.04], [-5.77, 7.693, -2.04], [-3.846, 7.693, -0.68], [-7.693, 3.846, -0.68], [0.0, 3.846, -0.68], [0.0, 7.693, -0.68], [-3.846, 3.846, -0.68], [-3.846, 9.616, 0.68], [0.0, 1.923, 0.68], [0.0, 5.77, 0.68], [0.0, 9.616, 0.68], [-3.846, 5.77, 0.68], [-1.923, 5.77, 2.04], [-1.923, 9.616, 2.04], [-5.77, 5.77, 2.04], [1.923, 5.77, 2.04], [-1.923, 1.923, 2.04], [-1.923, 7.693, 3.4], [-5.77, 3.846, 3.4], [-5.77, 7.693, 3.4], [1.923, 7.693, 3.4], [-1.923, 3.846, 3.4], [0.0, 3.846, 4.76], [0.0, 7.693, 4.76], [-3.846, 3.846, 4.76], [-3.846, 7.693, 4.76], [-3.846, 11.539, 4.76], [-0.124, 5.763, 6.134], [-0.047, 9.626, 6.095], [-3.765, 5.735, 6.166], [-3.927, 9.627, 6.099], [0.12, 1.931, 6.087], [1.827, 5.5, 7.384], [-1.892, 1.703, 7.173], [-5.693, 5.8, 7.498], [-1.923, 5.752, 7.681], [1.88, 7.554, 8.564], [-1.184, 9.782, 8.175], [-3.646, 9.906, 8.421], [-2.509, 7.852, 8.566], [-5.439, 7.651, 8.992], [-5.993, 4.093, 9.046], [-2.024, 2.426, 9.336], [-0.338, 0.731, 10.014], [0.184, 6.346, 9.896], [-1.411, 4.642, 9.763], [-5.565, 5.692, 10.884], [-4.053, 3.274, 10.131], [-3.682, 7.954, 10.608], [-3.218, 5.578, 10.802], [2.785, 6.372, 10.925], [-0.319, 2.773, 11.113], [1.207, 4.565, 10.973], [-1.307, 8.833, 10.56], [0.961, 8.312, 10.886], [-2.638, 10.52, 11.44], [-1.298, 6.748, 11.744], [-6.02, 7.079, 13.361], [-5.108, 4.246, 13.292], [-1.292, 2.268, 13.474], [0.706, 6.082, 13.42], [-2.228, 5.124, 13.59], [-3.17, 8.098, 13.381], [-0.276, 8.998, 13.322], [-4.147, 10.976, 13.593], [-4.179, 6.147, 15.179], [-3.239, 3.222, 15.123], [-0.259, 4.189, 15.219], [-6.99, 5.214, 15.184], [-2.171, 9.971, 15.141], [-1.245, 7.116, 15.148], [1.599, 8.052, 15.173], [-5.108, 8.977, 15.189], [-3.166, 8.059, 16.912], [-2.222, 5.171, 16.907], [0.666, 6.135, 16.93], [-6.063, 7.092, 16.978], [-5.108, 4.205, 16.928], [-0.299, 9.016, 16.935], [-1.262, 2.283, 16.925], [-4.129, 10.938, 16.916], [-4.132, 6.127, 18.662], [-3.182, 3.252, 18.652], [-0.302, 4.219, 18.674], [-7.029, 5.159, 18.674], [-2.216, 9.978, 18.669], [-1.255, 7.095, 18.645], [1.631, 8.053, 18.65], [-5.096, 9.023, 18.669], [-3.167, 8.048, 20.396], [-2.212, 5.19, 20.393], [0.662, 6.145, 20.406], [-6.068, 7.087, 20.403], [-5.105, 4.208, 20.405], [-0.294, 9.01, 20.399], [-1.257, 2.292, 20.384], [-4.144, 10.931, 20.408], [-4.105, 6.13, 22.177], [-3.184, 3.262, 22.138], [-0.332, 4.228, 22.176], [-7.038, 5.162, 22.157], [-2.206, 9.944, 22.161], [-1.273, 7.122, 22.206], [1.626, 8.082, 22.146], [-5.083, 8.982, 22.163]]}}, {"contact_face": "(111)", "contact_strains_percent": [1.9, -2.0], "area_angstrom2": 88.8, "formula": "In30Rh38Si106", "electron_barrier_eV": 0.73, "hole_barrier_eV": 0.39, "interface_energy_J_per_m2": 0.08, "k_mesh": [4, 2, 1], "largest_force_eV_per_angstrom": 0.089, "relaxation_settled": true, "thickest_mixed_layer_angstrom": 1.1, "contact_atoms": 68, "contact_atoms_over_3.6_angstrom_from_the_semiconductors": 35, "structure_from_the_learned_potential": {"lattice_angstrom": [[-7.693, 0.0, 0.0], [-3.846, -11.539, 0.0], [3.279, 5.707, 36.201]], "species": ["In", "In", "In", "In", "In", "Rh", "Rh", "Rh", "Rh", "Rh", "In", "In", "In", "In", "In", "Rh", "Rh", "Rh", "Si", "Si", "Si", "Rh", "Si", "Si", "Rh", "Rh", "Rh", "Si", "Si", "Si", "Si", "Si", "Si", "Si", "Si", "Si", "Si", "Si", "Si", "Si", "Si", "Si", "Si", "Si", "Si", "Si", "Si", "Si", "Si", "Si", "Si", "Si", "Si", "Si", "Si", "Si", "Si", "Si", "Si", "Si", "Si", "Si", "Si", "Si", "Si", "Si", "Si", "Si", "Si", "Si", "Si", "Si", "Si", "Si", "Si", "Si", "Si", "Si", "Si", "Si", "Si", "Si", "Si", "Si", "Si", "Si", "Si", "Si", "Si", "Si", "Si", "Si", "Si", "Si", "Si", "Si", "Si", "Si", "Si", "Si", "Si", "Si", "Si", "Si", "Si", "Si", "Si", "Si", "Si", "Si", "Si", "Si", "Si", "Si", "Si", "Si", "Si", "Si", "Si", "Si", "Si", "Si", "Si", "Rh", "Si", "Rh", "Si", "Si", "Si", "Rh", "Si", "Rh", "Rh", "Rh", "In", "In", "In", "In", "In", "Rh", "Rh", "Rh", "Rh", "Rh", "In", "In", "In", "In", "In", "Rh", "Rh", "Rh", "Rh", "Rh", "In", "In", "In", "In", "In", "Rh", "Rh", "Rh", "Rh", "Rh", "In", "In", "In", "In", "In", "Rh", "Rh", "Rh", "Rh", "Rh"], "cartesian_positions_angstrom": [[-11.235, -11.188, -15.473], [-3.535, -2.007, -15.39], [-7.401, -8.872, -15.442], [-3.53, -6.527, -15.316], [-7.329, -4.278, -15.276], [-0.962, -2.008, -14.443], [-4.867, -8.775, -14.417], [-8.576, -11.24, -14.433], [-8.614, -6.643, -14.252], [-4.753, -4.262, -14.024], [-9.965, -9.016, -13.787], [-5.946, -11.127, -13.659], [-6.097, -1.867, -13.59], [-6.105, -6.422, -13.325], [-2.086, -4.386, -13.26], [-3.53, -2.086, -12.55], [-7.174, -8.823, -12.514], [-3.368, -6.781, -12.442], [-1.258, -1.88, -12.129], [-4.806, -8.604, -12.031], [-8.696, -11.246, -12.045], [-7.315, -3.654, -11.882], [-8.708, -7.054, -11.845], [-4.833, -3.906, -11.678], [-7.349, -0.234, -11.654], [-9.733, -9.172, -11.201], [-6.498, -11.441, -11.077], [-3.923, -5.699, -10.386], [-7.798, -5.425, -10.362], [-4.086, -10.029, -10.267], [-7.65, -9.583, -10.255], [-3.689, -1.841, -10.203], [-7.458, -2.044, -10.163], [-5.848, -5.838, -8.993], [-2.002, -5.622, -8.932], [-1.777, -1.976, -8.836], [-5.593, -1.934, -8.804], [-9.686, -9.552, -8.828], [-5.831, -9.685, -8.779], [-5.731, -3.921, -7.532], [-9.656, -7.591, -7.545], [-5.802, -7.676, -7.508], [-9.588, -11.509, -7.504], [-1.913, -0.065, -7.444], [-1.919, -3.846, -7.431], [-7.731, -7.683, -6.147], [-7.656, -3.856, -6.132], [-3.863, -7.676, -6.143], [-3.849, -3.857, -6.111], [-3.842, -0.003, -6.109], [0.025, 0.0, -6.118], [-7.693, -5.77, -4.76], [-7.693, -1.923, -4.76], [-3.846, -5.77, -4.76], [-3.846, -1.923, -4.76], [-7.693, -9.616, -4.76], [-3.846, -9.616, -4.76], [-5.77, -9.616, -3.4], [-5.77, -5.77, -3.4], [-9.616, -9.616, -3.4], [-1.923, -5.77, -3.4], [-1.923, -1.923, -3.4], [-5.77, -1.923, -3.4], [-5.77, -7.693, -2.04], [-5.77, -3.846, -2.04], [-9.616, -7.693, -2.04], [-1.923, -3.846, -2.04], [-1.923, 0.0, -2.04], [-5.77, 0.0, -2.04], [0.0, 0.0, -0.68], [-3.846, -7.693, -0.68], [-3.846, 0.0, -0.68], [-7.693, -7.693, -0.68], [-7.693, -3.846, -0.68], [-3.846, -3.846, -0.68], [-3.846, -9.616, 0.68], [-3.846, -5.77, 0.68], [-7.693, -9.616, 0.68], [-7.693, -5.77, 0.68], [-7.693, -1.923, 0.68], [-3.846, -1.923, 0.68], [-5.77, -1.923, 2.04], [-9.616, -9.616, 2.04], [-1.923, -1.923, 2.04], [-5.77, -9.616, 2.04], [-5.77, -5.77, 2.04], [-1.923, -5.77, 2.04], [-5.77, 0.0, 3.4], [-9.616, -7.693, 3.4], [-1.923, 0.0, 3.4], [-5.77, -7.693, 3.4], [-5.77, -3.846, 3.4], [-1.923, -3.846, 3.4], [-3.846, -3.846, 4.76], [-3.846, 0.0, 4.76], [-7.693, -3.846, 4.76], [0.0, 0.0, 4.76], [-3.846, -7.693, 4.76], [-7.693, -7.693, 4.76], [-3.804, -1.929, 6.17], [-7.728, -9.624, 6.113], [-7.643, -1.925, 6.168], [-3.852, -9.619, 6.102], [-3.856, -5.764, 6.094], [-7.749, -5.761, 6.111], [-5.797, -5.783, 7.39], [-5.782, -9.566, 7.424], [-9.654, -9.695, 7.495], [-1.977, -5.698, 7.503], [-1.861, -1.89, 7.561], [-5.709, -2.013, 7.574], [-9.82, -7.703, 8.738], [-5.964, -7.65, 8.786], [-5.656, -11.396, 8.862], [-5.695, -4.025, 8.891], [-5.655, -0.078, 8.929], [-1.867, -3.792, 8.967], [-4.037, -7.755, 10.114], [-7.981, -7.647, 10.124], [-7.545, -11.211, 10.246], [-7.611, -4.277, 10.272], [-7.578, -0.142, 10.287], [-3.794, -3.972, 10.355], [-5.037, -9.776, 10.926], [-2.856, -5.778, 11.624], [-8.037, -9.442, 11.675], [-10.536, -9.764, 11.877], [-2.937, -1.174, 11.864], [-6.761, -2.708, 11.801], [-8.057, -6.014, 11.824], [-6.403, -7.792, 11.997], [-0.56, -0.93, 12.405], [-4.418, -2.936, 12.406], [-4.138, -7.658, 12.468], [-5.627, -5.325, 13.2], [-1.659, -3.289, 13.26], [-5.506, -0.634, 13.357], [-5.637, -10.146, 13.493], [-9.301, -7.79, 13.542], [-2.986, -5.454, 13.978], [-10.67, -10.046, 14.24], [-2.969, -0.908, 14.252], [-6.824, -3.053, 14.185], [-6.749, -7.728, 14.312], [-8.089, -5.441, 15.172], [-0.377, -0.832, 15.271], [-4.235, -3.165, 15.198], [-8.055, -10.078, 15.317], [-4.194, -7.75, 15.296], [-5.513, -5.447, 16.087], [-1.65, -3.175, 16.117], [-5.467, -0.821, 16.199], [-5.47, -10.081, 16.249], [-9.301, -7.79, 16.261], [-6.764, -3.143, 17.03], [-2.89, -0.858, 17.133], [-10.575, -10.088, 17.171], [-6.728, -7.767, 17.122], [-2.92, -5.466, 17.021], [-4.153, -7.784, 18.053], [-8.033, -5.45, 17.956], [-4.187, -3.168, 17.97], [-0.305, -0.835, 18.072], [-7.976, -10.099, 18.115], [-5.434, -5.475, 18.89], [-1.611, -3.146, 18.915], [-5.413, -0.857, 19.002], [-5.394, -10.092, 19.051], [-9.27, -7.795, 18.972], [-10.486, -10.124, 20.001], [-6.692, -7.778, 19.854], [-2.849, -5.473, 19.806], [-6.724, -3.174, 19.761], [-2.838, -0.831, 19.955]]}, "structure_relaxed_in_r2scan": {"lattice_angstrom": [[-7.693, 0.0, 0.0], [-3.846, -11.539, 0.0], [3.354, 5.599, 36.213]], "species": ["In", "In", "In", "In", "In", "Rh", "Rh", "Rh", "Rh", "Rh", "In", "In", "In", "In", "In", "Rh", "Rh", "Rh", "Si", "Si", "Si", "Rh", "Si", "Si", "Rh", "Rh", "Rh", "Si", "Si", "Si", "Si", "Si", "Si", "Si", "Si", "Si", "Si", "Si", "Si", "Si", "Si", "Si", "Si", "Si", "Si", "Si", "Si", "Si", "Si", "Si", "Si", "Si", "Si", "Si", "Si", "Si", "Si", "Si", "Si", "Si", "Si", "Si", "Si", "Si", "Si", "Si", "Si", "Si", "Si", "Si", "Si", "Si", "Si", "Si", "Si", "Si", "Si", "Si", "Si", "Si", "Si", "Si", "Si", "Si", "Si", "Si", "Si", "Si", "Si", "Si", "Si", "Si", "Si", "Si", "Si", "Si", "Si", "Si", "Si", "Si", "Si", "Si", "Si", "Si", "Si", "Si", "Si", "Si", "Si", "Si", "Si", "Si", "Si", "Si", "Si", "Si", "Si", "Si", "Si", "Si", "Si", "Si", "Si", "Rh", "Si", "Rh", "Si", "Si", "Si", "Rh", "Si", "Rh", "Rh", "Rh", "In", "In", "In", "In", "In", "Rh", "Rh", "Rh", "Rh", "Rh", "In", "In", "In", "In", "In", "Rh", "Rh", "Rh", "Rh", "Rh", "In", "In", "In", "In", "In", "Rh", "Rh", "Rh", "Rh", "Rh", "In", "In", "In", "In", "In", "Rh", "Rh", "Rh", "Rh", "Rh"], "cartesian_positions_angstrom": [[-11.255, -11.155, -15.481], [-3.568, -1.969, -15.384], [-7.452, -8.828, -15.457], [-3.58, -6.48, -15.303], [-7.364, -4.246, -15.268], [-0.977, -2.014, -14.5], [-4.915, -8.731, -14.453], [-8.573, -11.184, -14.411], [-8.667, -6.658, -14.283], [-4.806, -4.246, -14.072], [-10.032, -9.032, -13.767], [-5.944, -11.124, -13.705], [-6.094, -1.812, -13.566], [-6.162, -6.38, -13.291], [-2.092, -4.417, -13.259], [-3.441, -2.194, -12.561], [-7.214, -8.849, -12.58], [-3.397, -6.831, -12.458], [-1.169, -1.814, -12.184], [-4.889, -8.597, -12.035], [-8.673, -11.229, -12.009], [-7.272, -3.647, -11.901], [-8.715, -7.063, -11.845], [-4.804, -3.934, -11.691], [-7.245, -0.273, -11.529], [-9.713, -9.194, -11.175], [-6.454, -11.445, -11.143], [-3.924, -5.723, -10.381], [-7.777, -5.434, -10.367], [-4.12, -9.998, -10.28], [-7.606, -9.586, -10.248], [-3.663, -1.805, -10.228], [-7.516, -2.111, -10.096], [-5.841, -5.844, -8.987], [-1.988, -5.622, -8.942], [-1.815, -2.001, -8.795], [-5.585, -1.939, -8.834], [-9.666, -9.556, -8.832], [-5.821, -9.643, -8.744], [-5.72, -3.921, -7.539], [-9.654, -7.589, -7.553], [-5.797, -7.654, -7.48], [-9.599, -11.52, -7.517], [-1.919, -0.059, -7.445], [-1.925, -3.867, -7.404], [-7.734, -7.685, -6.143], [-7.646, -3.857, -6.133], [-3.855, -7.67, -6.137], [-3.857, -3.86, -6.099], [-3.853, -0.002, -6.112], [0.021, -0.004, -6.12], [-7.693, -5.77, -4.76], [-7.693, -1.923, -4.76], [-3.846, -5.77, -4.76], [-3.846, -1.923, -4.76], [-7.693, -9.616, -4.76], [-3.846, -9.616, -4.76], [-5.77, -9.616, -3.4], [-5.77, -5.77, -3.4], [-9.616, -9.616, -3.4], [-1.923, -5.77, -3.4], [-1.923, -1.923, -3.4], [-5.77, -1.923, -3.4], [-5.77, -7.693, -2.04], [-5.77, -3.846, -2.04], [-9.616, -7.693, -2.04], [-1.923, -3.846, -2.04], [-1.923, 0.0, -2.04], [-5.77, 0.0, -2.04], [0.0, 0.0, -0.68], [-3.846, -7.693, -0.68], [-3.846, 0.0, -0.68], [-7.693, -7.693, -0.68], [-7.693, -3.846, -0.68], [-3.846, -3.846, -0.68], [-3.846, -9.616, 0.68], [-3.846, -5.77, 0.68], [-7.693, -9.616, 0.68], [-7.693, -5.77, 0.68], [-7.693, -1.923, 0.68], [-3.846, -1.923, 0.68], [-5.77, -1.923, 2.04], [-9.616, -9.616, 2.04], [-1.923, -1.923, 2.04], [-5.77, -9.616, 2.04], [-5.77, -5.77, 2.04], [-1.923, -5.77, 2.04], [-5.77, 0.0, 3.4], [-9.616, -7.693, 3.4], [-1.923, 0.0, 3.4], [-5.77, -7.693, 3.4], [-5.77, -3.846, 3.4], [-1.923, -3.846, 3.4], [-3.846, -3.846, 4.76], [-3.846, 0.0, 4.76], [-7.693, -3.846, 4.76], [0.0, 0.0, 4.76], [-3.846, -7.693, 4.76], [-7.693, -7.693, 4.76], [-3.821, -1.931, 6.17], [-7.72, -9.621, 6.115], [-7.655, -1.924, 6.168], [-3.836, -9.616, 6.091], [-3.848, -5.761, 6.083], [-7.759, -5.757, 6.113], [-5.79, -5.76, 7.368], [-5.762, -9.566, 7.407], [-9.646, -9.687, 7.501], [-1.988, -5.687, 7.514], [-1.88, -1.898, 7.558], [-5.731, -2.009, 7.577], [-9.825, -7.692, 8.753], [-5.944, -7.629, 8.74], [-5.645, -11.403, 8.832], [-5.708, -4.02, 8.897], [-5.671, -0.069, 8.937], [-1.877, -3.78, 8.985], [-4.064, -7.812, 10.117], [-7.936, -7.634, 10.071], [-7.536, -11.241, 10.23], [-7.614, -4.276, 10.285], [-7.6, -0.121, 10.302], [-3.807, -3.953, 10.371], [-5.084, -9.797, 10.979], [-2.877, -5.776, 11.638], [-8.076, -9.422, 11.602], [-10.524, -9.746, 11.844], [-2.906, -1.192, 11.866], [-6.746, -2.727, 11.835], [-8.077, -6.052, 11.838], [-6.449, -7.821, 12.07], [-0.554, -0.963, 12.433], [-4.411, -2.915, 12.459], [-4.179, -7.638, 12.465], [-5.635, -5.315, 13.195], [-1.632, -3.324, 13.254], [-5.483, -0.602, 13.341], [-5.652, -10.16, 13.521], [-9.302, -7.813, 13.531], [-2.983, -5.465, 14.015], [-10.686, -10.047, 14.236], [-2.958, -0.924, 14.299], [-6.807, -3.043, 14.238], [-6.752, -7.706, 14.393], [-8.083, -5.44, 15.179], [-0.354, -0.833, 15.281], [-4.217, -3.173, 15.214], [-8.063, -10.078, 15.322], [-4.184, -7.751, 15.305], [-5.508, -5.427, 16.08], [-1.631, -3.176, 16.123], [-5.442, -0.821, 16.217], [-5.48, -10.109, 16.257], [-9.291, -7.785, 16.266], [-6.743, -3.149, 17.049], [-2.874, -0.877, 17.152], [-10.562, -10.097, 17.174], [-6.708, -7.776, 17.152], [-2.912, -5.48, 17.021], [-4.134, -7.808, 18.062], [-8.017, -5.454, 17.958], [-4.172, -3.192, 17.982], [-0.287, -0.85, 18.078], [-7.948, -10.132, 18.13], [-5.409, -5.507, 18.907], [-1.589, -3.172, 18.915], [-5.392, -0.897, 19.013], [-5.363, -10.127, 19.069], [-9.244, -7.834, 18.971], [-10.455, -10.203, 20.006], [-6.642, -7.825, 19.872], [-2.801, -5.5, 19.785], [-6.72, -3.206, 19.776], [-2.81, -0.879, 19.967]]}}, {"contact_face": "(100)", "contact_strains_percent": [6.6, -5.4], "area_angstrom2": 103.6, "formula": "In40Rh54Si132", "electron_barrier_eV": 0.6, "hole_barrier_eV": 0.52, "interface_energy_J_per_m2": -0.16, "depth_of_the_deepest_atom_whose_bonding_differs_from_the_bulks_angstrom": 4.0, "k_mesh": [4, 2, 1], "largest_force_eV_per_angstrom": 0.075, "relaxation_settled": true, "thickest_mixed_layer_angstrom": 2.3, "contact_atoms": 94, "contact_atoms_over_3.6_angstrom_from_the_semiconductors": 51, "structure_from_the_learned_potential": {"lattice_angstrom": [[3.846, 7.693, 0.0], [-11.539, 3.846, 0.0], [-0.778, -3.598, 39.868]], "species": ["Rh", "Rh", "Rh", "Rh", "Rh", "Rh", "Rh", "Rh", "Rh", "Rh", "In", "In", "In", "In", "In", "In", "In", "In", "In", "In", "Rh", "Rh", "Rh", "Rh", "Rh", "Rh", "Si", "Si", "Si", "Si", "Si", "Si", "Si", "Si", "Rh", "Rh", "Rh", "Rh", "Rh", "Si", "Si", "Si", "Si", "Si", "Si", "Rh", "Si", "Si", "Si", "Si", "Si", "Si", "Si", "Si", "Si", "Si", "Si", "Si", "Si", "Si", "Si", "Si", "Si", "Si", "Si", "Si", "Si", "Si", "Si", "Si", "Si", "Si", "Si", "Si", "Si", "Si", "Si", "Si", "Si", "Si", "Si", "Si", "Si", "Si", "Si", "Si", "Si", "Si", "Si", "Si", "Si", "Si", "Si", "Si", "Si", "Si", "Si", "Si", "Si", "Si", "Si", "Si", "Si", "Si", "Si", "Si", "Si", "Si", "Si", "Si", "Si", "Si", "Si", "Si", "Si", "Si", "Si", "Si", "Si", "Si", "Si", "Si", "Si", "Si", "Si", "Si", "Si", "Si", "Si", "Si", "Si", "Si", "Si", "Si", "Si", "Si", "Si", "Si", "Si", "Si", "Si", "Si", "Si", "Si", "Si", "Si", "Si", "Si", "Si", "Si", "Si", "Rh", "Rh", "Si", "Si", "Si", "Si", "Si", "Si", "Si", "Rh", "Rh", "Rh", "Si", "Si", "Si", "Si", "Si", "Si", "Rh", "Rh", "Rh", "Rh", "Rh", "Rh", "Rh", "In", "In", "In", "In", "In", "In", "In", "In", "In", "In", "Rh", "Rh", "Rh", "Rh", "Rh", "Rh", "Rh", "Rh", "Rh", "Rh", "In", "In", "In", "In", "In", "In", "In", "In", "In", "In", "Rh", "Rh", "Rh", "Rh", "Rh", "Rh", "Rh", "Rh", "Rh", "Rh", "In", "In", "In", "In", "In", "In", "In", "In", "In", "In"], "cartesian_positions_angstrom": [[-0.353, 1.161, -17.488], [1.574, 5.074, -17.482], [-4.496, 3.41, -17.395], [-5.924, 6.613, -17.339], [-1.432, 4.272, -17.409], [-7.717, 2.882, -17.327], [-8.816, 5.848, -17.382], [-2.641, 7.28, -17.288], [-6.957, 9.658, -17.35], [0.399, 8.039, -17.331], [0.702, 3.081, -15.97], [-3.958, 5.436, -15.828], [-2.368, 2.363, -15.836], [-4.895, 8.596, -15.818], [-1.838, 9.354, -15.802], [2.49, 6.953, -15.848], [-9.826, 3.92, -15.744], [-6.919, 4.82, -15.494], [-0.604, 6.17, -15.549], [-7.963, 7.799, -15.541], [-3.04, 7.368, -14.176], [-4.277, 3.223, -13.958], [-0.264, 0.951, -13.893], [-6.726, 9.73, -13.887], [0.813, 8.256, -13.834], [-0.494, 3.855, -13.783], [-2.623, 5.03, -13.446], [-9.997, 6.05, -13.256], [-1.352, 8.706, -13.141], [-5.02, 8.166, -13.113], [2.328, 6.703, -12.99], [-2.106, 2.513, -12.897], [-6.268, 3.791, -12.79], [-8.841, 3.39, -12.808], [-9.14, 8.207, -12.818], [-4.874, 5.728, -12.714], [-7.806, 5.547, -12.649], [-0.845, 6.306, -12.577], [-3.316, 9.422, -12.134], [-7.021, 7.636, -12.018], [-2.922, 7.111, -11.735], [-11.219, 3.959, -11.707], [0.358, 3.96, -11.606], [-3.774, 3.657, -11.544], [0.532, 7.848, -11.447], [-6.015, 9.65, -11.169], [-8.358, 9.528, -10.902], [-7.712, 5.151, -10.25], [0.068, 1.976, -10.247], [-3.904, 5.629, -10.229], [-0.168, 5.805, -10.24], [-7.633, 2.715, -10.072], [-3.865, 1.905, -10.038], [1.84, 5.782, -8.972], [-5.835, 5.741, -8.9], [-9.576, 5.725, -8.879], [-1.852, 1.969, -8.838], [-5.702, 9.662, -8.844], [-2.004, 5.731, -8.809], [-5.814, 1.961, -8.748], [-9.576, 7.697, -7.572], [1.938, 7.688, -7.541], [-5.77, 7.694, -7.55], [-1.986, 7.682, -7.478], [-9.666, 3.85, -7.463], [-5.735, 3.89, -7.423], [-1.883, 3.844, -7.429], [-0.031, -0.005, -6.109], [0.064, 3.85, -6.13], [-7.708, 3.85, -6.118], [-7.682, 7.703, -6.154], [-0.007, 7.69, -6.159], [-3.817, 3.849, -6.088], [-3.888, 7.685, -6.117], [0.0, 1.923, -4.76], [0.0, 5.77, -4.76], [-7.693, 5.77, -4.76], [-7.693, 9.616, -4.76], [-3.846, 1.923, -4.76], [-3.846, 5.77, -4.76], [-3.846, 9.616, -4.76], [-5.77, 9.616, -3.4], [-9.616, 5.77, -3.4], [-5.77, 1.923, -3.4], [-5.77, 5.77, -3.4], [1.923, 5.77, -3.4], [-1.923, 1.923, -3.4], [-1.923, 5.77, -3.4], [-9.616, 3.846, -2.04], [-9.616, 7.693, -2.04], [-5.77, 3.846, -2.04], [-5.77, 7.693, -2.04], [1.923, 7.693, -2.04], [-1.923, 3.846, -2.04], [-1.923, 7.693, -2.04], [-3.846, 7.693, -0.68], [-7.693, 3.846, -0.68], [0.0, 7.693, -0.68], [-3.846, 3.846, -0.68], [-7.693, 7.693, -0.68], [0.0, 0.0, -0.68], [0.0, 3.846, -0.68], [-3.846, 9.616, 0.68], [-7.693, 5.77, 0.68], [-3.846, 1.923, 0.68], [-3.846, 5.77, 0.68], [-7.693, 9.616, 0.68], [0.0, 1.923, 0.68], [0.0, 5.77, 0.68], [-1.923, 5.77, 2.04], [-5.77, 1.923, 2.04], [1.923, 5.77, 2.04], [-1.923, 1.923, 2.04], [-5.77, 5.77, 2.04], [-5.77, 9.616, 2.04], [-9.616, 5.77, 2.04], [-1.923, 7.693, 3.4], [-5.77, 3.846, 3.4], [1.923, 7.693, 3.4], [-1.923, 3.846, 3.4], [-5.77, 7.693, 3.4], [-9.616, 3.846, 3.4], [-9.616, 7.693, 3.4], [0.0, 3.846, 4.76], [0.0, 7.693, 4.76], [-7.693, 7.693, 4.76], [0.0, 0.0, 4.76], [-3.846, 3.846, 4.76], [-3.846, 7.693, 4.76], [-7.693, 3.846, 4.76], [0.021, 5.736, 6.094], [-3.884, 1.961, 6.061], [-7.617, 9.612, 6.151], [-0.065, 1.931, 6.09], [-3.819, 5.771, 6.178], [-3.794, 9.619, 6.178], [-7.749, 5.751, 6.15], [-2.006, 1.981, 7.418], [1.966, 5.739, 7.432], [-5.813, 5.74, 7.495], [-9.738, 5.791, 7.486], [-1.838, 9.603, 7.54], [-1.821, 5.774, 7.554], [-5.686, 9.587, 7.584], [1.264, 7.693, 8.517], [-10.45, 3.904, 8.655], [-1.215, 7.696, 8.838], [-1.831, 3.812, 8.864], [1.878, 3.853, 8.842], [-5.736, 3.846, 8.891], [-5.543, 7.597, 8.905], [3.078, 7.043, 9.912], [-5.614, 10.148, 10.122], [-3.789, 4.339, 10.18], [-3.727, 6.831, 10.179], [0.228, 4.383, 10.457], [-7.406, 3.681, 10.553], [0.497, 6.807, 10.763], [-8.493, 7.393, 10.878], [-0.722, 1.208, 11.15], [-1.758, 7.855, 11.148], [-1.772, 3.306, 11.219], [-5.969, 7.59, 11.234], [-3.93, 8.981, 11.466], [-7.463, 9.499, 11.576], [-4.204, 2.119, 11.622], [-9.747, 4.266, 11.615], [-5.512, 5.43, 11.851], [-2.05, 5.614, 11.902], [1.0, 2.609, 11.865], [-7.798, 5.476, 12.062], [1.87, 5.386, 12.12], [1.24, 8.301, 12.442], [-6.365, 2.779, 12.59], [-3.852, 4.197, 12.74], [-5.62, 9.943, 12.911], [-1.301, 2.698, 14.019], [3.559, 7.152, 14.129], [-6.624, 7.81, 14.19], [1.768, 3.474, 14.26], [0.432, 6.396, 14.279], [-4.408, 1.783, 14.424], [-3.612, 8.732, 14.482], [-8.632, 4.232, 14.426], [-2.564, 5.773, 14.538], [-5.626, 4.88, 14.607], [1.618, 8.379, 15.747], [0.701, 1.493, 15.826], [-5.826, 9.917, 15.902], [-0.413, 4.483, 15.941], [-7.722, 6.16, 15.943], [-3.397, 3.695, 16.022], [-8.835, 9.15, 15.94], [-4.622, 6.863, 16.117], [-6.479, 2.914, 16.137], [-1.528, 7.601, 16.105], [-2.486, 5.643, 17.681], [-9.831, 7.214, 17.526], [0.617, 6.454, 17.519], [-4.392, 1.817, 17.682], [-5.556, 4.907, 17.705], [-6.741, 8.023, 17.595], [-7.872, 11.091, 17.503], [-1.344, 2.551, 17.547], [-3.649, 8.743, 17.728], [-8.652, 4.15, 17.559], [-1.481, 7.552, 19.298], [-8.85, 9.156, 19.167], [1.562, 8.338, 19.208], [-3.437, 3.723, 19.3], [-4.623, 6.824, 19.318], [-5.77, 9.936, 19.196], [-10.766, 5.29, 19.16], [-0.359, 4.507, 19.187], [-6.542, 3.014, 19.299], [-7.7, 6.079, 19.206], [-2.505, 5.636, 20.906], [-9.8, 7.215, 20.762], [0.602, 6.403, 20.849], [-4.403, 1.815, 20.903], [-5.568, 4.912, 20.949], [-6.718, 7.994, 20.851], [-7.872, 11.065, 20.772], [-1.326, 2.6, 20.836], [-3.599, 8.75, 20.893], [-8.664, 4.165, 20.843]]}, "structure_relaxed_in_r2scan": {"lattice_angstrom": [[3.846, 7.693, 0.0], [-11.539, 3.846, 0.0], [-0.756, -3.595, 39.841]], "species": ["Rh", "Rh", "Rh", "Rh", "Rh", "Rh", "Rh", "Rh", "Rh", "Rh", "In", "In", "In", "In", "In", "In", "In", "In", "In", "In", "Rh", "Rh", "Rh", "Rh", "Rh", "Rh", "Si", "Si", "Si", "Si", "Si", "Si", "Si", "Si", "Rh", "Rh", "Rh", "Rh", "Rh", "Si", "Si", "Si", "Si", "Si", "Si", "Rh", "Si", "Si", "Si", "Si", "Si", "Si", "Si", "Si", "Si", "Si", "Si", "Si", "Si", "Si", "Si", "Si", "Si", "Si", "Si", "Si", "Si", "Si", "Si", "Si", "Si", "Si", "Si", "Si", "Si", "Si", "Si", "Si", "Si", "Si", "Si", "Si", "Si", "Si", "Si", "Si", "Si", "Si", "Si", "Si", "Si", "Si", "Si", "Si", "Si", "Si", "Si", "Si", "Si", "Si", "Si", "Si", "Si", "Si", "Si", "Si", "Si", "Si", "Si", "Si", "Si", "Si", "Si", "Si", "Si", "Si", "Si", "Si", "Si", "Si", "Si", "Si", "Si", "Si", "Si", "Si", "Si", "Si", "Si", "Si", "Si", "Si", "Si", "Si", "Si", "Si", "Si", "Si", "Si", "Si", "Si", "Si", "Si", "Si", "Si", "Si", "Si", "Si", "Si", "Si", "Si", "Rh", "Rh", "Si", "Si", "Si", "Si", "Si", "Si", "Si", "Rh", "Rh", "Rh", "Si", "Si", "Si", "Si", "Si", "Si", "Rh", "Rh", "Rh", "Rh", "Rh", "Rh", "Rh", "In", "In", "In", "In", "In", "In", "In", "In", "In", "In", "Rh", "Rh", "Rh", "Rh", "Rh", "Rh", "Rh", "Rh", "Rh", "Rh", "In", "In", "In", "In", "In", "In", "In", "In", "In", "In", "Rh", "Rh", "Rh", "Rh", "Rh", "Rh", "Rh", "Rh", "Rh", "Rh", "In", "In", "In", "In", "In", "In", "In", "In", "In", "In"], "cartesian_positions_angstrom": [[-0.377, 1.158, -17.467], [1.555, 5.084, -17.458], [-4.496, 3.396, -17.386], [-5.935, 6.623, -17.334], [-1.412, 4.263, -17.39], [-7.764, 2.877, -17.337], [-8.854, 5.865, -17.392], [-2.689, 7.3, -17.292], [-6.98, 9.679, -17.354], [0.406, 8.032, -17.327], [0.68, 3.074, -15.938], [-3.96, 5.429, -15.814], [-2.376, 2.351, -15.806], [-4.909, 8.588, -15.787], [-1.889, 9.37, -15.792], [2.485, 6.96, -15.811], [-9.821, 3.899, -15.729], [-6.937, 4.835, -15.51], [-0.608, 6.194, -15.535], [-7.989, 7.813, -15.531], [-3.037, 7.378, -14.167], [-4.26, 3.182, -14.001], [-0.18, 0.935, -13.897], [-6.72, 9.686, -13.85], [0.896, 8.233, -13.76], [-0.482, 3.888, -13.762], [-2.624, 5.027, -13.435], [-9.931, 6.032, -13.246], [-1.329, 8.737, -13.15], [-5.017, 8.126, -13.078], [2.441, 6.691, -12.972], [-2.071, 2.524, -12.875], [-6.284, 3.755, -12.876], [-8.856, 3.396, -12.772], [-9.114, 8.179, -12.808], [-4.833, 5.664, -12.674], [-7.737, 5.538, -12.647], [-0.894, 6.358, -12.582], [-3.315, 9.412, -12.132], [-7.008, 7.628, -11.935], [-2.957, 7.139, -11.68], [-11.144, 3.959, -11.67], [0.378, 3.96, -11.597], [-3.753, 3.665, -11.556], [0.469, 7.827, -11.409], [-6.009, 9.644, -11.134], [-8.362, 9.521, -10.88], [-7.701, 5.15, -10.245], [0.061, 1.987, -10.239], [-3.934, 5.624, -10.203], [-0.168, 5.792, -10.224], [-7.627, 2.728, -10.067], [-3.869, 1.92, -10.045], [1.83, 5.779, -8.945], [-5.851, 5.748, -8.87], [-9.567, 5.738, -8.882], [-1.86, 1.969, -8.833], [-5.649, 9.653, -8.807], [-2.017, 5.715, -8.816], [-5.822, 1.939, -8.758], [-9.574, 7.692, -7.558], [1.933, 7.691, -7.536], [-5.778, 7.688, -7.523], [-1.989, 7.667, -7.478], [-9.663, 3.862, -7.462], [-5.745, 3.876, -7.424], [-1.887, 3.841, -7.427], [-0.032, -0.004, -6.11], [0.061, 3.851, -6.128], [-7.708, 3.848, -6.116], [-7.688, 7.705, -6.14], [-0.009, 7.689, -6.157], [-3.823, 3.845, -6.091], [-3.881, 7.685, -6.111], [0.0, 1.923, -4.76], [0.0, 5.77, -4.76], [-7.693, 5.77, -4.76], [-7.693, 9.616, -4.76], [-3.846, 1.923, -4.76], [-3.846, 5.77, -4.76], [-3.846, 9.616, -4.76], [-5.77, 9.616, -3.4], [-9.616, 5.77, -3.4], [-5.77, 1.923, -3.4], [-5.77, 5.77, -3.4], [1.923, 5.77, -3.4], [-1.923, 1.923, -3.4], [-1.923, 5.77, -3.4], [-9.616, 3.846, -2.04], [-9.616, 7.693, -2.04], [-5.77, 3.846, -2.04], [-5.77, 7.693, -2.04], [1.923, 7.693, -2.04], [-1.923, 3.846, -2.04], [-1.923, 7.693, -2.04], [-3.846, 7.693, -0.68], [-7.693, 3.846, -0.68], [0.0, 7.693, -0.68], [-3.846, 3.846, -0.68], [-7.693, 7.693, -0.68], [0.0, 0.0, -0.68], [0.0, 3.846, -0.68], [-3.846, 9.616, 0.68], [-7.693, 5.77, 0.68], [-3.846, 1.923, 0.68], [-3.846, 5.77, 0.68], [-7.693, 9.616, 0.68], [0.0, 1.923, 0.68], [0.0, 5.77, 0.68], [-1.923, 5.77, 2.04], [-5.77, 1.923, 2.04], [1.923, 5.77, 2.04], [-1.923, 1.923, 2.04], [-5.77, 5.77, 2.04], [-5.77, 9.616, 2.04], [-9.616, 5.77, 2.04], [-1.923, 7.693, 3.4], [-5.77, 3.846, 3.4], [1.923, 7.693, 3.4], [-1.923, 3.846, 3.4], [-5.77, 7.693, 3.4], [-9.616, 3.846, 3.4], [-9.616, 7.693, 3.4], [0.0, 3.846, 4.76], [0.0, 7.693, 4.76], [-7.693, 7.693, 4.76], [0.0, 0.0, 4.76], [-3.846, 3.846, 4.76], [-3.846, 7.693, 4.76], [-7.693, 3.846, 4.76], [0.001, 5.731, 6.085], [-3.88, 1.965, 6.058], [-7.621, 9.607, 6.136], [-0.048, 1.932, 6.087], [-3.824, 5.772, 6.175], [-3.799, 9.626, 6.177], [-7.745, 5.748, 6.15], [-1.996, 1.984, 7.404], [1.954, 5.733, 7.389], [-5.814, 5.734, 7.504], [-9.726, 5.773, 7.501], [-1.838, 9.612, 7.536], [-1.833, 5.792, 7.556], [-5.704, 9.608, 7.58], [1.3, 7.689, 8.491], [-10.483, 3.892, 8.666], [-1.166, 7.718, 8.811], [-1.866, 3.827, 8.856], [1.875, 3.86, 8.831], [-5.744, 3.841, 8.913], [-5.523, 7.6, 8.886], [3.046, 7.048, 9.991], [-5.667, 10.164, 10.166], [-3.779, 4.332, 10.196], [-3.705, 6.841, 10.187], [0.217, 4.415, 10.418], [-7.446, 3.656, 10.556], [0.529, 6.799, 10.732], [-8.48, 7.401, 10.855], [-0.715, 1.234, 11.176], [-1.705, 7.87, 11.112], [-1.741, 3.326, 11.229], [-5.97, 7.596, 11.211], [-3.934, 8.977, 11.467], [-7.477, 9.484, 11.646], [-4.227, 2.121, 11.586], [-9.761, 4.263, 11.678], [-5.495, 5.466, 11.858], [-2.054, 5.629, 11.913], [1.031, 2.617, 11.874], [-7.795, 5.478, 12.026], [1.856, 5.346, 12.136], [1.23, 8.298, 12.443], [-6.449, 2.831, 12.623], [-3.867, 4.187, 12.718], [-5.606, 9.914, 12.94], [-1.286, 2.668, 14.059], [3.59, 7.153, 14.152], [-6.596, 7.804, 14.235], [1.782, 3.485, 14.27], [0.441, 6.42, 14.268], [-4.393, 1.783, 14.386], [-3.586, 8.726, 14.47], [-8.571, 4.228, 14.399], [-2.556, 5.742, 14.533], [-5.575, 4.884, 14.614], [1.651, 8.356, 15.776], [0.742, 1.491, 15.817], [-5.792, 9.94, 15.935], [-0.409, 4.488, 15.938], [-7.682, 6.134, 15.961], [-3.37, 3.664, 16.052], [-8.79, 9.148, 15.958], [-4.591, 6.888, 16.137], [-6.44, 2.901, 16.125], [-1.498, 7.591, 16.098], [-2.476, 5.643, 17.677], [-9.806, 7.212, 17.526], [0.631, 6.444, 17.518], [-4.371, 1.804, 17.679], [-5.542, 4.909, 17.687], [-6.726, 8.025, 17.599], [-7.857, 11.1, 17.508], [-1.322, 2.552, 17.546], [-3.629, 8.758, 17.732], [-8.634, 4.159, 17.568], [-1.489, 7.566, 19.287], [-8.844, 9.161, 19.157], [1.573, 8.34, 19.196], [-3.46, 3.738, 19.301], [-4.612, 6.826, 19.306], [-5.762, 9.945, 19.186], [-10.763, 5.301, 19.152], [-0.348, 4.509, 19.175], [-6.54, 3.027, 19.292], [-7.673, 6.077, 19.21], [-2.493, 5.64, 20.891], [-9.795, 7.22, 20.756], [0.611, 6.414, 20.839], [-4.396, 1.812, 20.897], [-5.562, 4.918, 20.934], [-6.716, 8.01, 20.832], [-7.861, 11.069, 20.768], [-1.331, 2.608, 20.826], [-3.592, 8.755, 20.882], [-8.664, 4.174, 20.83]]}}], "notes_on_the_results": {"notes": ["at hole barriers under 0.25 eV the Fermi level is inside r²SCAN's own valence band, whose holes may hold the barrier up", "in 2 of its 3 cells the two crystals have mixed, so the interface isn't abrupt: the barrier there is that of the mixed layer found, and not of the contact's own crystal and face, and the interface energy includes the heat of that reaction, as far as this thin cell and short search let it go", "the search could add or remove atoms at the chemical potentials given, as if from a reservoir, and the interface energy includes what that gained; had the two crystals been their only source, with pure elements left over, the same cells would give 0.38 J/m², or less if those elements reacted in turn"]}, "run_times": ["structure search with the learned potential PET-MAD, 6 runs (146 to 226 atoms): 477 to 969 s each on 16 vCPUs (AMD EPYC).", "r²SCAN relaxation in our DFT code, 3 runs (159 to 226 atoms): 147 to 311 s each on 16 vCPUs (AMD EPYC).", "r²SCAN single point in our DFT code (159 atoms): 822 s on 16 vCPUs (AMD EPYC).", "r²SCAN single point in our DFT code (174 atoms): 125 s on 16 vCPUs (AMD EPYC).", "r²SCAN single point in our DFT code (226 atoms): 125 s on 60 vCPUs (AMD EPYC)."]}